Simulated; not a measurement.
{"material": "AuCd", "structure_type": "space group Pmma", "space_group": "Pmma (51)", "method": "Plane-wave PAW DFT, on a perfect, fully ordered crystal. r²SCAN, PBEsol and RPBE each relaxed it at 0 K within its space group, and searched its primitive cell for a lower electronic or magnetic state. Each keeps its own lattice. The main method is r²SCAN, whose lattice and moments any further method takes, with no such search. Spin–orbit coupling is left out unless it's named. Each film or square line is a flawless single crystal at 295 K, with the bulk's bands, and with walls that are assumed to scatter every electron diffusely. Grain boundaries, liners, surface states and confinement are left out, so the narrowest widths only show that model's limit. It's solved in the relaxation-time approximation, in which each state takes the transport time of the nearest patch of the Fermi surface in the bulk's full Boltzmann solution for scattering by phonons. A mean is over 192 evenly spread orientations, as for long grains in series.", "lab_check": "This model passed its lab check on elemental metals' films. With diffuse faces the main method differed from 16 measured rises in resistivity of thin single-crystal films, of 6 elemental metals and nearly all from one laboratory, by 39% on average (12 too low), where our limit for passing is 50%, and gave about half of the one magnet's. It differed from 12 less certain values by a factor of 1.5 on average. An earlier study of this model missed a stricter limit on more films. Lines are unchecked. No compound has a firm check.", "conventional_cell_by_method": {"r²SCAN": {"a_A": 4.7929, "b_A": 3.1904, "c_A": 4.9176}, "PBEsol": {"a_A": 4.7721, "b_A": 3.0935, "c_A": 4.9302}, "RPBE": {"a_A": 4.8837, "b_A": 3.3014, "c_A": 5.0073}}, "primitive_cell_in_r²SCAN": {"vectors_A": [[4.7929, 0.0, 0.0], [0.0, 3.1904, 0.0], [0.0, 0.0, 4.9176]], "fractional_sites": [["Au", 0.25, 0.0, 0.1985], ["Au", 0.75, 0.0, 0.8015], ["Cd", 0.25, 0.5, 0.7036], ["Cd", 0.75, 0.5, 0.2964]]}, "largest_difference_from_a_fuller_solution_on_the_Cartesian_axes_at_5_to_20_nm_percent": {"r²SCAN": 1.4, "PBEsol": 1.7, "RPBE": 0.9, "r²SCAN with spin–orbit coupling": 1.6}, "widths_nm": [2, 3, 4, 5, 7, 10, 15, 20, 30, 50], "mean_resistivity_uohm_cm": {"r²SCAN": {"bulk": 7.73, "film": [27.2, 21.4, 18.3, 16.4, 14.0, 12.2, 10.7, 9.91, 9.14, 8.54], "line": [52.5, 37.8, 30.3, 25.8, 20.6, 16.7, 13.6, 12.0, 10.5, 9.33]}, "PBEsol": {"bulk": 6.03, "film": [24.4, 19.0, 16.1, 14.3, 12.1, 10.3, 8.92, 8.18, 7.42, 6.83], "line": [49.2, 35.1, 27.9, 23.6, 18.6, 14.8, 11.8, 10.3, 8.79, 7.62]}, "RPBE": {"bulk": 10.6, "film": [31.6, 25.2, 21.8, 19.7, 17.2, 15.2, 13.6, 12.8, 12.0, 11.4], "line": [57.3, 41.9, 34.1, 29.4, 23.9, 19.8, 16.5, 14.9, 13.4, 12.2]}, "r²SCAN with spin–orbit coupling": {"bulk": 9.61, "film": [30.0, 23.9, 20.6, 18.6, 16.1, 14.2, 12.6, 11.8, 11.0, 10.4], "line": [55.3, 40.3, 32.7, 28.0, 22.7, 18.7, 15.5, 14.0, 12.4, 11.2]}}, "least_and_most_of_the_orientations_tried_in_r²SCAN_uohm_cm": {"film": {"5 nm": [13.8, 19.3], "10 nm": [10.7, 13.6], "20 nm": [8.87, 10.7]}, "line": {"5 nm": [22.5, 30.3], "10 nm": [15.0, 18.9], "20 nm": [11.0, 13.2]}}, "by_top_face_in_r²SCAN_uohm_cm": {"(001), with the current along [010]": {"film": {"5 nm": 14.7, "10 nm": 11.9, "20 nm": 10.1}, "line": {"5 nm": 26.0, "10 nm": 17.1, "20 nm": 12.5}}, "(001), with the current at right angles to [010]": {"film": {"5 nm": 14.7, "10 nm": 11.0, "20 nm": 8.87}, "line": {"5 nm": 26.0, "10 nm": 16.1, "20 nm": 11.2}}, "(100), with the current along [010]": {"film": {"5 nm": 15.1, "10 nm": 12.2, "20 nm": 10.3}, "line": {"5 nm": 26.0, "10 nm": 17.1, "20 nm": 12.5}}, "(100), with the current at right angles to [010]": {"film": {"5 nm": 17.1, "10 nm": 12.9, "20 nm": 10.5}, "line": {"5 nm": 30.3, "10 nm": 18.9, "20 nm": 13.2}}, "(010), with the current along [100]": {"film": {"5 nm": 16.2, "10 nm": 11.5, "20 nm": 9.08}, "line": {"5 nm": 26.0, "10 nm": 16.1, "20 nm": 11.2}}, "(010), with the current at right angles to [100]": {"film": {"5 nm": 19.3, "10 nm": 13.6, "20 nm": 10.7}, "line": {"5 nm": 30.3, "10 nm": 18.9, "20 nm": 13.2}}, "(110), with the current along [001]": {"film": {"5 nm": 18.1, "10 nm": 13.3, "20 nm": 10.7}, "line": {"5 nm": 30.3, "10 nm": 18.8, "20 nm": 13.2}}, "(110), with the current at right angles to [001]": {"film": {"5 nm": 14.9, "10 nm": 11.2, "20 nm": 9.18}, "line": {"5 nm": 23.1, "10 nm": 15.2, "20 nm": 11.1}}, "(101), with the current along [010]": {"film": {"5 nm": 18.7, "10 nm": 13.5, "20 nm": 10.7}, "line": {"5 nm": 26.7, "10 nm": 17.6, "20 nm": 12.9}}, "(101), with the current at right angles to [010]": {"film": {"5 nm": 16.7, "10 nm": 12.2, "20 nm": 9.8}, "line": {"5 nm": 25.1, "10 nm": 16.3, "20 nm": 11.8}}, "(011), with the current along [100]": {"film": {"5 nm": 15.2, "10 nm": 11.2, "20 nm": 8.97}, "line": {"5 nm": 26.0, "10 nm": 16.1, "20 nm": 11.2}}, "(011), with the current at right angles to [100]": {"film": {"5 nm": 15.4, "10 nm": 11.9, "20 nm": 10.1}, "line": {"5 nm": 25.2, "10 nm": 16.8, "20 nm": 12.4}}, "(111), with the current along [1-10]": {"film": {"5 nm": 14.7, "10 nm": 11.2, "20 nm": 9.18}, "line": {"5 nm": 23.1, "10 nm": 15.2, "20 nm": 11.1}}, "(111), with the current at right angles to [1-10]": {"film": {"5 nm": 15.9, "10 nm": 12.2, "20 nm": 10.1}, "line": {"5 nm": 25.4, "10 nm": 17.0, "20 nm": 12.5}}}, "mean_resistivity_of_a_10_nm_line": {"range_across_methods_as_percent_of_their_mean": 28.0, "over_copper's_in_the_same_functional": {"r²SCAN": 2.06, "PBEsol": 1.84, "RPBE": 2.28, "r²SCAN with spin–orbit coupling": 2.3}}, "mean_resistivity_of_a_5_nm_line": {"range_across_methods_as_percent_of_their_mean": 22.0, "over_copper's_in_the_same_functional": {"r²SCAN": 1.78, "PBEsol": 1.64, "RPBE": 1.9, "r²SCAN with spin–orbit coupling": 1.93}}, "run_times": ["r²SCAN relaxation of the crystal, with a search for lower electronic states, in the DFT code (4 atoms): 118 s on 32 vCPUs (AMD EPYC 9755).", "PBEsol relaxation of the crystal, with a search for lower electronic states, in the DFT code (4 atoms): 51 s on 32 vCPUs (AMD EPYC).", "RPBE relaxation of the crystal, with a search for lower electronic states, in the DFT code (4 atoms): 79 s on 32 vCPUs (AMD EPYC 9755).", "r²SCAN phonons and phonon-limited resistivity, in the DFT code (4 atoms): 67 s on one H100.", "PBEsol phonons and phonon-limited resistivity, in the DFT code (4 atoms): 49 s on one H100.", "RPBE phonons and phonon-limited resistivity, in the DFT code (4 atoms): 655 s on 32 vCPUs (AMD EPYC 9755).", "r²SCAN with spin–orbit coupling phonons and phonon-limited resistivity, in the DFT code (4 atoms): 3,578 s on 32 vCPUs (AMD EPYC)."]}